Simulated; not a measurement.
{"formula": "C20H20N2O8Zn", "space_group": "P-1", "property": "relaxed structure and formation energy", "method": {"name": "r²SCAN+rVV10", "program": "dft", "known_error": "On molecular and organic crystals with hydrogen in our tests, none with a Hubbard U, it put 14 formation energies 0.1 eV per atom below their measured enthalpies, and made volumes 5% too small, on average. Its competing phases and elements may have used one too. Put on one zero, their energies agreed within 0.13 meV per atom in nine of ten, but about one magnetic run in fifty ended in another state."}, "notes": ["The hull is built from a list of measured and predicted phases of these elements, in the same method. Most of those were relaxed by a learned potential and then loosely by DFT, which in a few left the potential's cell as it was.", "The formation energy leaves out zero-point energy, which matters with so much hydrogen.", "An organic compound can lie far above the hull and still keep, since its bonds change only over high barriers.", "The groups are judged by their atoms' distances, and leave out bonds to metals.", "A label such as H1 counts that element's sites, in the structure's order.", "The formation energy is relative to N₂ molecules, H₂ molecules, hcp Zn, graphite and O₂ molecules.", "Our list of phases has no other structure of this formula, so none was compared.", "The gap in r²SCAN+rVV10 is typically 20 to 30% too narrow, by our tests."], "values": {"formation_energy_eV_per_atom": -0.374, "energy_above_hull_meV_per_atom": 190, "cohesive_energy_eV_per_atom": 4.98, "band_gap_eV": 1.8, "gap_is_direct": false, "least_direct_gap_eV": 1.82, "density_g_per_cm3": 1.8, "volume_Å3_per_atom": 8.71, "magnetic_order": "none", "covalent_groups_of_non_metals_per_formula_unit": {"C10H8N2": 1, "C10H8O6": 1, "H2O": 2}, "dimensions_of_bonding": 2, "is_polar": false, "nearest_neighbours_Å": {"H–O": 0.98, "H–C": 1.08, "C–O": 1.24, "N–C": 1.34, "C–C": 1.38, "Zn–O": 2.1}, "neighbours": {"N": "2 C at 1.34 Å (118° apart) and 1 Zn at 2.15 Å", "H1, H2, H3, H5, H6, H7, H8 and H9": "1 C at 1.08 to 1.09 Å", "H4": "1 O at 1.00 Å, facing 1 O at 1.60 Å (O–H···O 166°)", "H10": "1 O at 0.98 Å, facing 1 O at 1.93 Å (O–H···O 152°)", "Zn": "4 O (2 at 2.10 and 2 at 2.13 Å) and 2 N at 2.15 Å [ZnO₄N₂ octahedron]", "C1": "3 C (2 at 1.40 and 1 at 1.48 Å)", "C2": "2 O at 1.24 and 1.27 Å (127° apart) and 1 C at 1.53 Å", "C3 and C5": "1 H at 1.08 Å, 1 N at 1.34 Å and 1 C at 1.38 Å (N–C–C 123°)", "C4, C6, C7 and C8": "1 H at 1.08 Å and 2 C at 1.38 to 1.40 Å (C–C–C 120 to 121°)", "C9": "2 H at 1.09 Å (108° apart), 1 O at 1.42 Å and 1 C at 1.53 Å (O–C–C 114°)", "C10": "1 O at 1.36 Å and 2 C at 1.39 and 1.40 Å", "O1": "1 C at 1.24 Å", "O2": "1 C at 1.27 Å and 1 Zn at 2.10 Å (C–O–Zn 126°)", "O3": "2 H at 0.98 and 1.00 Å (106° apart) and 1 Zn at 2.13 Å", "O4": "2 C at 1.36 and 1.42 Å (117° apart)"}, "lowest_mixture_of_other_formulas": [{"formula": "C", "share_of_atoms": 0.392}, {"formula": "H2O", "space_group": "R-3", "share_of_atoms": 0.294, "formation_energy_eV_per_atom": -1.067, "structure_is_from": "the Materials Project"}, {"formula": "NH3·H2O", "space_group": "Pbca", "share_of_atoms": 0.275, "formation_energy_eV_per_atom": -0.675}, {"formula": "ZnO", "space_group": "P6_3mc", "share_of_atoms": 0.039, "formation_energy_eV_per_atom": -1.665, "structure_is_from": "the Materials Project"}], "energy_above_that_mixture_meV_per_atom": 190}, "structure": {"cell": {"a": 5.623, "b": 7.922, "c": 10.612, "alpha": 105.76, "beta": 96.27, "gamma": 98.45}, "sites": [["N", "2i", 0.005, 0.1944, 0.1866], ["H", "2i", 0.1303, 0.7739, 0.3885], ["H", "2i", 0.1307, 0.9894, 0.6054], ["H", "2i", 0.2386, 0.5581, 0.2487], ["H", "2i", 0.2593, 0.2405, 0.9448], ["H", "2i", 0.3155, 0.7335, 0.8766], ["H", "2i", 0.3278, 0.5157, 0.6663], ["H", "2i", 0.3262, 0.1432, 0.2683], ["H", "2i", 0.3392, 0.3507, 0.4887], ["H", "2i", 0.3859, 0.5432, 0.108], ["H", "2i", 0.4581, 0.1165, 0.9326], ["Zn", "1a", 0, 0, 0], ["C", "2i", 0.0022, 0.4372, 0.4346], ["C", "2i", 0.1298, 0.719, 0.1264], ["C", "2i", 0.1729, 0.7109, 0.7933], ["C", "2i", 0.1801, 0.5894, 0.6729], ["C", "2i", 0.1844, 0.2214, 0.2879], ["C", "2i", 0.1896, 0.3393, 0.4117], ["C", "2i", 0.2938, 0.8709, 0.4366], ["C", "2i", 0.2924, 0.9926, 0.5586], ["C", "2i", 0.3217, 0.635, 0.1884], ["C", "2i", 0.4961, 0.1227, 0.6223], ["O", "2i", 0.0853, 0.3597, 0.8943], ["O", "2i", 0.2086, 0.8619, 0.099], ["O", "2i", 0.3325, 0.155, 0.9846], ["O", "2i", 0.4692, 0.2398, 0.7384]], "relaxed_in": "r²SCAN+rVV10", "before_relaxation": {"source": "a measured one from the Crystallography Open Database", "space_group": "P-1", "cell": {"a": 5.728, "b": 8.076, "c": 10.668, "alpha": 105.92, "beta": 96.73, "gamma": 97.82}, "sites": [["N", "2i", 0.0052, 0.1959, 0.1873], ["H", "2i", 0.162, 0.7903, 0.3976], ["H", "2i", 0.1644, 0.9904, 0.6008], ["H", "2i", 0.2468, 0.5804, 0.2455], ["H", "2i", 0.279, 0.224, 0.954], ["H", "2i", 0.2879, 0.7225, 0.8636], ["H", "2i", 0.2995, 0.5245, 0.6651], ["H", "2i", 0.3046, 0.1587, 0.2781], ["H", "2i", 0.3089, 0.3521, 0.4815], ["H", "2i", 0.3651, 0.5526, 0.118], ["H", "2i", 0.432, 0.117, 0.94], ["Zn", "1a", 0, 0, 0], ["C", "2i", 0.0022, 0.4372, 0.4346], ["C", "2i", 0.1288, 0.7243, 0.1268], ["C", "2i", 0.1673, 0.708, 0.7932], ["C", "2i", 0.1755, 0.5881, 0.6734], ["C", "2i", 0.1807, 0.222, 0.2902], ["C", "2i", 0.1847, 0.3389, 0.4131], ["C", "2i", 0.2978, 0.8736, 0.4385], ["C", "2i", 0.2991, 0.9947, 0.5601], ["C", "2i", 0.3176, 0.6401, 0.188], ["C", "2i", 0.4994, 0.1224, 0.6215], ["O", "2i", 0.0817, 0.3518, 0.894], ["O", "2i", 0.2053, 0.864, 0.0992], ["O", "2i", 0.3293, 0.1479, 0.9832], ["O", "2i", 0.4748, 0.2393, 0.7381]]}}, "measured": ["Measured at an unlisted temperature: a = 5.728 Å, b = 8.076 Å, c = 10.668 Å, α = 105.92°, β = 96.73° and γ = 97.82° (Acta Crystallographica E, 2006; COD 2209625). The relaxed volume is 4.2% smaller. In the measured cell, the relaxed fractional coordinates put every atom but H within 0.07 Å of its measured place, and every H within 0.23 Å. A measured place of H is often rough, above all where it was found with X-rays, which hardly see H and put it too near the atom that it is bonded to."], "notes_on_the_results": {"notes": ["DFT reaches this structure both by itself and after a learned potential has taken the relaxation's first steps. No distortion of lower symmetry was looked for, except any that an order of spins or orbitals brings, so the crystal may be unstable against one.", "The strongest bonds, judged by their lengths, form layers, and the shortest contact between those is H–O at 1.93 Å. Between atoms other than H it is O–O at 2.83 Å.", "No moments survive from a start with parallel spins.", "The band gap is indirect, from the zone-boundary point k = (0.5, −0.5, 0) to the zone-boundary point k = (0.5, −0.5, 0.5). The least direct gap lies at the zone-boundary point k = (0.5, −0.5, 0). Here k is in the reciprocal axes of the conventional cell."]}, "run_times": {"relaxation_and_ground_state": ["The learned potential PET-MAD, first guess at the structure, which DFT may not use (51 atoms): 22 s on 4 vCPUs (Intel Xeon).", "r²SCAN+rVV10 single point, 2 runs (51 atoms, 24 k-points, spin-polarised): 12 s each on 16 vCPUs (AMD EPYC).", "r²SCAN+rVV10 relaxation, 4 runs (51 atoms): from 20 s (18 k-points, 11 steps) to 28 s (24 k-points, 15 steps) on 16 vCPUs (AMD EPYC), summing to 95 s.", "r²SCAN+rVV10 single point with band energies, 2 runs (51 atoms, 24 k-points): 16 s (bands at 68 k-points) and 19 s (bands at 114 k-points) on 16 vCPUs (AMD EPYC).", "Together these used 43 vCPU-minutes."]}}